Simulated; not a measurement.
{"formula": "Ca4DyO(BO3)3", "space_group": "Cm", "property": "refractive index and optical absorption", "method": {"name": "r²SCAN by independent particles, moved to HSE06's gap, without excitons, local fields, phonons or spin–orbit coupling", "program": "our DFT code"}, "notes": ["The 4f electrons of Dy are held in the core, so every transition from or to them is missing, and the real crystal can absorb light below these onsets.", "The onsets share the error of HSE06's gap. In our tests on 19 crystals other than halides to which it gave over 6 eV, HSE06 missed the measured gap, mostly an edge of absorption, by 0.65 eV on average, and was usually too narrow.", "The remaining notes are on the crystal's structure and ground state.", "Dy is calculated as trivalent, with its 4f electrons held in the core, so their moment and levels are left out. Its PAW file is pslibrary's, regenerated with an added f projector that was set by agreement with VASP.", "The gap in r²SCAN is usually too narrow, but the 4f levels that are left out, above all Pr's and Tb's, can really lie inside a wide gap, and make the real one narrower still."], "structure": {"cell": {"a": 8.057, "b": 15.962, "c": 3.525, "beta": 101.24}, "sites": [["Ca", "4b", 0, 0.112, 0], ["Ca", "4b", 0.1206, 0.317, 0.3254], ["Dy", "2a", 0.3612, 0, 0.6748], ["B", "2a", 0.7315, 0, 0.372], ["B", "4b", 0.3085, 0.1937, 0.754], ["O", "2a", 0.1896, 0, 0.0958], ["O", "2a", 0.557, 0, 0.2755], ["O", "4b", 0.1498, 0.1727, 0.5572], ["O", "4b", 0.318, 0.4253, 0.4201], ["O", "4b", 0.3304, 0.2681, 0.9526], ["O", "4b", 0.4445, 0.1407, 0.7485]], "relaxed_in": "r²SCAN", "starting_structure": "a calculated one from the Open Quantum Materials Database"}, "values": {"refractive_index_at_long_wavelengths": 1.71, "electronic_permittivity": 2.93, "refractive_index_at_589_nm": 1.73, "refractive_index_at_589_nm_by_polarisation": {"at 19° from c": 1.71, "along b": 1.73, "at 30° from a": 1.74}, "birefringence_at_long_wavelengths": 0.03, "birefringence_at_589_nm": 0.031, "abbe_number": 59, "onset_of_direct_absorption_at_1_per_μm_eV": 6.93, "onset_above_band_gap_eV": 0.7, "onset_of_direct_absorption_at_10_per_μm_eV": 7.6, "direct_absorption_at_589_nm_per_μm": 0, "efficiency_of_an_ideal_solar_cell_0.5_μm_thick_by_direct_absorption_percent": 0.0}, "ground_state": {"method": "r²SCAN", "program": "our DFT code", "energy_above_hull_meV_per_atom": 3, "magnetic_order_without_4f_moments": "none"}, "notes_on_the_results": {"notes": ["Every transition is moved up by 1.11 eV, which makes the least direct gap 6.23 eV, as in HSE06. That is also its band gap.", "The transition across r²SCAN's least direct gap, at Γ, is weak: its Kane energy 2|p|²/m is 0.05 eV, as a mean over polarisations. The first transition at that point whose mean Kane energy is 1 eV or more lies 0.81 eV higher.", "Direct absorption that is under 1 per μm, but can still matter in a thick piece, begins at the least direct gap of 6.23 eV.", "Some polarisation reaches 1 per μm at 6.88 eV, and at 7.02 eV all of them do, a spread of 0.14 eV. The first polarisation lies nearly perpendicular to the ab plane and the last at 4° from a, 78° apart.", "Up to 13 eV, the mean ε₂, smoothed, has peaks of 4.1 at 9.8 eV and 3.8 at 11.9 eV."], "on_the_method": {"known_error": "We have no test with 4f electrons held in the core, and in our tests on 54 other crystals with direct gaps over 1.2 eV, it missed the refractive index measured below the gap by 3% on average."}}, "run_times": {"this_property": ["Our DFT code, HSE06 single point with band energies (18 atoms, 24 k-points, bands at 3 k-points): 60 s on 16 vCPUs (AMD EPYC).", "Our DFT code, r²SCAN single point with independent-particle optics, 2 runs (18 atoms, 81 k-points): 33 s (1 k-point for the optics, 58 empty bands) and 7.6 min (76 empty bands) on 4 vCPUs (AMD EPYC).", "Together these used 49 vCPU-minutes."]}}